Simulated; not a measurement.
{"formula": "Ag3PdSc3O8", "space_group": "C2/m", "property": "large polarons", "method": {"name": "r²SCAN, by Fröhlich's model and Feynman's solution of it, from the band masses, the Born charges and the vibrations at Γ", "program": "dft", "known_error": "In our tests on six simple semiconductors and halides, the electrons' coupling lay within 20% of the value that follows from measurements in five (listed by Devreese, arXiv:cond-mat/0004497) and was half of it in CuCl (whose measured phonon we took from memory), and holes, edges of d or f bands and compounds of Pb, Bi or Po weren't tested."}, "notes": ["Masses are in electron masses, at the polar phonons' energy from each band edge, and α is the Fröhlich coupling. The model leaves out short-range forces, which can trap a carrier whatever its α.", "Here k is in the reciprocal vectors of the cell that is given.", "The remaining notes are on the crystal's structure and ground state.", "r²SCAN puts Cu's and Ag's filled d levels too high, so such a compound's gap is typically 0.8 to 1.5 eV too narrow, and can close."], "caution": "Some of these results are doubtful; see the notes after them.", "structure": {"cell": {"a": 10.95, "b": 6.285, "c": 7.523, "beta": 124.53}, "sites": [["Ag", "2a", 0, 0, 0], ["Ag", "4e", 0.25, 0.25, 0], ["Pd", "2d", 0, 0.5, 0.5], ["Sc", "2c", 0, 0, 0.5], ["Sc", "4f", 0.25, 0.25, 0.5], ["O", "4i", 0.0998, 0, 0.3344], ["O", "4i", 0.4004, 0, 0.6601], ["O", "8j", 0.1451, 0.2582, 0.6685]], "relaxed_in": "r²SCAN", "starting_structure": "a calculated one from the Alexandria database"}, "values": {"electron_frohlich_coupling": 1.77, "electron_polaron_binding_meV": 109, "electron_polaron_mass_m_e": 2.2, "hole_frohlich_coupling": null, "hole_polaron_binding_meV": null, "hole_polaron_mass_m_e": null, "mean_longitudinal_polar_phonon_meV": 61}, "ground_state": {"method": "r²SCAN", "program": "dft", "energy_above_hull_meV_per_atom": 70, "magnetic_order": "none"}, "notes_on_the_results": {"notes": ["ε∞ is 5.52 and ε₀ is 12.2, and 1/ε∞ − 1/ε₀, as a mean over directions, is 0.0964. The longitudinal polar modes that screen most lie between 45 and 79 meV.", "Electrons, at the zone-boundary point k = (0.5, 0.5, 0): the conductivity mass is 1.5, and α uses ⟨√m⟩² = 1.5. Summed over the polar modes, α is 1.77, and with a mean phonon of 60 meV the length √(ħ/2mω) is 6.5 Å. The polaron is bound by 109 meV, and its mass is 2.2. With the band's anisotropy, the coupling adds to the polaron's mass, to first order, as α = 2.03 would in a round band. By direction and band, the masses run from about 0.90 to 3.8 or more, so one mass stands for them only roughly.", "Holes, at the zone-boundary point k = (0, 0, 0.5): the conductivity mass is 2.6, and α uses ⟨√m⟩² = 2.6. Summed over the polar modes, α is 2.31, and with a mean phonon of 60 meV the length √(ħ/2mω) is 4.9 Å. The polaron is bound by 143 meV, and its mass is 5.3. With the band's anisotropy, the coupling adds to the polaron's mass, to first order, as α = 3.54 would in a round band. By direction and band, the masses run from about 0.54 to 13 or more, so one mass stands for them only roughly. So heavy a carrier, with so short a length, may really be a small polaron, which this model doesn't describe. Many carriers would lie further from the edge than the band was followed, so the conductivity mass and the polaron's mass are rough. The band is no ellipsoid, and by a rough estimate its warping could change the polaron's mass by over a fifth. None of these numbers for the holes counts as a value, since in r²SCAN another valley at a point near k = (1, 0, −0.5), or a flat stretch of the band, lies within 0.05 eV of their edge, and the model leaves that out.", "Each band within 0.12 eV of an edge is calculated out to 0.4 Å⁻¹ from it, and interpolated smoothly between the calculated directions. The conductivity mass is from the carriers' mean squared speed in those bands, by Boltzmann's weights. Their kT is set to two fifths of the phonons' energy, so that a parabolic band's current would be carried at that energy.", "For the coupling and the range of masses, a band is taken as a parabola in each direction, which understates α and the polaron's mass where it flattens further out. Where it doesn't reach the phonons' energy, the parabola is fitted where it comes nearest to that, and is rough. In the coupling, a split-off band counts by its Boltzmann factor at 300 K, or is left out if it's over 0.04 eV away and flat in some direction. A polaron's mass is the conductivity mass times the factor that Feynman's whole solution gives for the ellipsoid that best fits its band.", "With so narrow a calculated gap, ε∞ and a light band's mass can be far off, and the polarons' values with them."]}, "run_times": {"this_property": ["r²SCAN DFPT Γ-point phonons, permittivity and Born charges with their ground state (15 atoms, 100 k-points, further k-points of its own for the field's response): 2.0 min on 16 vCPUs (Intel Xeon).", "r²SCAN single point with band energies, 2 runs (15 atoms, 45 k-points): 9 s (bands at 189 k-points) and 11 s (bands at 98 k-points) on 16 vCPUs.", "r²SCAN single point with band energies, 3 runs (15 atoms, 45 k-points): from 17 s (bands at 7 k-points) to 26 s (bands at 39 k-points) on 4 vCPUs (Intel Xeon), summing to 67 s.", "Together these used 42 vCPU-minutes."]}}